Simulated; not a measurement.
{"material": "amorphous Mg₀.₈Al₀.₂O₁.₁ on SiGe₃", "family": "amorphous insulators on silicon, germanium and other cubic channels", "design": {"channel": "SiGe3", "host": "Mg", "guest": "Al", "share": 0.2, "nitrogen": 0}, "what": "one periodic stack of amorphous Mg₀.₈Al₀.₂O₁.₁ and SiGe₃(001), with two interfaces", "formula": "Al14Mg56Ge64O93Si24", "method": "A stack is periodic, with two abrupt interfaces on SiGe₃(001), and has no native oxide, interlayer, hydrogen or fixed charge. The insulator has just enough extra anions to take the electrons of the faces' cut bonds. The channel is an unstrained, ordered cell of eight atoms, and not a random alloy. The insulator was melted and quenched between the faces by the learned potential PET-MAD, with every mass set to 25 u, under restraints that keep the channel whole, its back bonds free of anions, the anions apart and the film unpolarised. Then r²SCAN relaxed it for up to about eight steps at one k-point, with the channel's inner planes held, and lined up the two sides by the potentials at their atoms. The insulator's edges are medians over 6 cells of the glass alone, which PET-MAD quenched and r²SCAN relaxed. They are from PBE0 with 1/ε∞ of exact exchange, in one snapshot of PET-MAD's zero-point and 300 K vibrations. The channel's edges are HSE06's at r²SCAN's lattice, with the valence edge raised as spin–orbit coupling raises r²SCAN's. The code is our DFT code, but for the channel's lattice and spin–orbit shift and the glass's ε∞, which are VASP's.", "check_against_measurements": {"summary": "This method failed its check, against internal photoemission from one group on 12 channels and photoemission from seven groups on silicon. Between channels, a change in the insulator's conduction edge over the channel's valence edge was 0.68 eV off (root mean square), where 0.5 was allowed and predicting no change gives 0.70. A change of insulator was 0.69 eV off for electrons, against 0.64, and 0.87 for holes, against 0.92. Without silica, both were about twice as far off as predicting no change. Against internal photoemission, the conduction edges of insulators other than silica lay 0.5 eV too low on silicon, on average, and 0.5 eV too high on germanium. Barriers for holes were 0.7 eV too high on average, and Al₂O₃'s and HfO₂'s on silicon 0.9 to 2.3 eV too high. Nine of the alloy channels weren't compared, SiGe among them. The channel's gap, which the barrier for electrons subtracts, is unchecked, as are the density, the permittivity and the bonds.", "properties": {}}, "caveats": ["The potential feels no long-range field, and it sets where the ions near the interface end up, and so the interface's dipole. Melting eight pairs again in r²SCAN moved their mean barriers by up to 0.7 eV, and the standard errors leave that out.", "A stack has a gap if r²SCAN gives it over 0.3 eV at its one k-point. The others are averaged in, and the mean is unsound if they are the majority.", "By our own rule, a cell is partly crystallised if its cations' strongest Bragg peak is over half a perfect crystal's. Glassy ones have 0.15 to 0.4 of it, and some lie between.", "The hybrid's gaps of these glasses can miss those of real films by about 2 eV either way. Silica's is 9.9 eV against a measured 8.9 (Afanas'ev and Stesmans, 2000)."], "this_stack": {"electron_barrier_ev": 1.791, "hole_barrier_ev": 3.462, "r2scan_gap_at_one_k_point_ev": 1.12}, "mean_of_all_stacks": {"electron_barrier_ev": 1.978, "hole_barrier_ev": 3.273, "percent_with_a_gap": 100.0}, "partly_crystallised": false, "strongest_bragg_peak_of_the_cations": 0.18, "mean_atom_of_the_channel_faces": {"bonds_to_insulator_anions": 2.125, "bonds_to_insulator_cations": 0.438, "bonds_along_the_face": 0.0, "share_with_under_four_bonds": 0.0}, "largest_force_left_ev_angstrom": 0.085, "quench_ps": 14.7, "structure_from_learned_potential": {"lattice_angstrom": [[11.229, 0.0, 0.0], [0.0, 11.229, 0.0], [0.0, 0.0, 31.795]], "sites_fractional": [["Ge", 0.9997, 0.9931, 0.443], ["Ge", 0.2758, 0.291, 0.4439], ["Ge", 0.0401, 0.5303, 0.4388], ["Ge", 0.2527, 0.7642, 0.4406], ["Ge", 0.5337, 0.0321, 0.4361], ["Ge", 0.7328, 0.248, 0.4387], ["Ge", 0.4999, 0.4914, 0.4414], ["Ge", 0.7791, 0.7726, 0.4412], ["Ge", 0.3735, 0.1353, 0.3992], ["Ge", 0.3863, 0.6344, 0.3988], ["Ge", 0.8791, 0.1297, 0.3994], ["Ge", 0.8788, 0.6236, 0.3977], ["Si", 0.1407, 0.3871, 0.3951], ["Si", 0.1322, 0.8884, 0.3955], ["Si", 0.6224, 0.3777, 0.3933], ["Si", 0.6421, 0.8866, 0.3957], ["Si", 0.2551, 0.0068, 0.3538], ["Si", 0.2597, 0.5105, 0.3532], ["Si", 0.76, 0.0071, 0.3528], ["Si", 0.7514, 0.5005, 0.354], ["Ge", 0.0075, 0.2564, 0.3555], ["Ge", 0.005, 0.7553, 0.3541], ["Ge", 0.4995, 0.2521, 0.3521], ["Ge", 0.5108, 0.7585, 0.3546], ["Ge", 0.1264, 0.1236, 0.309], ["Ge", 0.3736, 0.3764, 0.309], ["Ge", 0.1264, 0.6236, 0.309], ["Ge", 0.3736, 0.8764, 0.309], ["Ge", 0.6264, 0.1236, 0.309], ["Ge", 0.8736, 0.3764, 0.309], ["Ge", 0.6264, 0.6236, 0.309], ["Ge", 0.8736, 0.8764, 0.309], ["Ge", 0.0014, 0.9986, 0.2639], ["Ge", 0.2486, 0.2514, 0.2639], ["Ge", 0.0014, 0.4986, 0.2639], ["Ge", 0.2486, 0.7514, 0.2639], ["Ge", 0.5014, 0.9986, 0.2639], ["Ge", 0.7486, 0.2514, 0.2639], ["Ge", 0.5014, 0.4986, 0.2639], ["Ge", 0.7486, 0.7514, 0.2639], ["Ge", 0.3736, 0.1236, 0.2198], ["Ge", 0.3736, 0.6236, 0.2198], ["Ge", 0.8736, 0.1236, 0.2198], ["Ge", 0.8736, 0.6236, 0.2198], ["Si", 0.1264, 0.3764, 0.2197], ["Si", 0.1264, 0.8764, 0.2197], ["Si", 0.6264, 0.3764, 0.2197], ["Si", 0.6264, 0.8764, 0.2197], ["Si", 0.2486, 0.9986, 0.1766], ["Si", 0.2486, 0.4986, 0.1766], ["Si", 0.7486, 0.9986, 0.1766], ["Si", 0.7486, 0.4986, 0.1766], ["Ge", 0.0014, 0.2514, 0.1766], ["Ge", 0.0014, 0.7514, 0.1766], ["Ge", 0.5014, 0.2514, 0.1766], ["Ge", 0.5014, 0.7514, 0.1766], ["Ge", 0.1264, 0.1236, 0.1324], ["Ge", 0.3736, 0.3764, 0.1324], ["Ge", 0.1264, 0.6236, 0.1324], ["Ge", 0.3736, 0.8764, 0.1324], ["Ge", 0.6264, 0.1236, 0.1324], ["Ge", 0.8736, 0.3764, 0.1324], ["Ge", 0.6264, 0.6236, 0.1324], ["Ge", 0.8736, 0.8764, 0.1324], ["Ge", 0.9979, 0.0028, 0.0872], ["Ge", 0.2469, 0.2508, 0.0861], ["Ge", 0.9899, 0.5104, 0.088], ["Ge", 0.2524, 0.7444, 0.089], ["Ge", 0.5104, 0.9926, 0.088], ["Ge", 0.7483, 0.2527, 0.0865], ["Ge", 0.5012, 0.4994, 0.0862], ["Ge", 0.7507, 0.7531, 0.083], ["Ge", 0.3793, 0.1129, 0.0471], ["Ge", 0.3718, 0.6195, 0.0415], ["Ge", 0.8529, 0.108, 0.0412], ["Ge", 0.8522, 0.6079, 0.0367], ["Si", 0.1119, 0.3821, 0.0466], ["Si", 0.1241, 0.8667, 0.0491], ["Si", 0.6287, 0.3838, 0.0418], ["Si", 0.6339, 0.888, 0.0362], ["Si", 0.267, 0.9678, 0.0106], ["Si", 0.2194, 0.5115, 0.0036], ["Si", 0.7086, 0.0203, 0.9772], ["Si", 0.7222, 0.4565, 0.9774], ["Ge", 0.9578, 0.2768, 0.0061], ["Ge", 0.0084, 0.7355, 0.0023], ["Ge", 0.5166, 0.228, 0.004], ["Ge", 0.4809, 0.7693, 0.9985], ["O", 0.1612, 0.5201, 0.6286], ["Mg", 0.1892, 0.1741, 0.6867], ["O", 0.1519, 0.6416, 0.4519], ["O", 0.2927, 0.5219, 0.7151], ["Mg", 0.2097, 0.3527, 0.6267], ["Mg", 0.3974, 0.891, 0.7149], ["O", 0.7269, 0.4178, 0.7984], ["O", 0.0278, 0.9838, 0.5752], ["O", 0.3455, 0.9988, 0.7668], ["O", 0.0474, 0.499, 0.8983], ["Mg", 0.3817, 0.6578, 0.6844], ["O", 0.191, 0.0225, 0.6437], ["O", 0.9717, 0.2434, 0.5517], ["Mg", 0.1427, 0.1691, 0.5356], ["Mg", 0.5145, 0.8435, 0.9035], ["O", 0.8405, 0.2987, 0.7195], ["O", 0.8262, 0.9152, 0.7894], ["O", 0.9904, 0.8638, 0.6473], ["O", 0.636, 0.5394, 0.869], ["Mg", 0.5905, 0.2421, 0.5951], ["O", 0.6236, 0.9636, 0.9379], ["Al", 0.5381, 0.9449, 0.6097], ["O", 0.2549, 0.8013, 0.6892], ["O", 0.646, 0.155, 0.9759], ["Mg", 0.0499, 0.5208, 0.8338], ["Al", 0.8718, 0.9133, 0.7361], ["O", 0.0084, 0.2368, 0.952], ["O", 0.578, 0.5456, 0.4831], ["O", 0.5103, 0.7478, 0.7173], ["Mg", 0.3315, 0.3693, 0.5349], ["Mg", 0.7675, 0.9365, 0.8975], ["Mg", 0.758, 0.0957, 0.6505], ["O", 0.6767, 0.9293, 0.6375], ["Mg", 0.4235, 0.4078, 0.9433], ["Mg", 0.0177, 0.7914, 0.5899], ["O", 0.9091, 0.8943, 0.863], ["Mg", 0.4679, 0.5531, 0.8493], ["O", 0.7818, 0.0243, 0.7115], ["O", 0.781, 0.3344, 0.48], ["Mg", 0.3131, 0.5522, 0.774], ["O", 0.8354, 0.375, 0.6332], ["Mg", 0.6046, 0.6019, 0.7406], ["O", 0.8145, 0.4259, 0.5543], ["Mg", 0.1169, 0.6355, 0.9277], ["Mg", 0.7086, 0.3796, 0.6837], ["Mg", 0.7667, 0.163, 0.7469], ["Mg", 0.3982, 0.375, 0.7051], ["O", 0.6822, 0.6837, 0.7956], ["Al", 0.8488, 0.2976, 0.5845], ["O", 0.6379, 0.2307, 0.6579], ["O", 0.8696, 0.162, 0.7953], ["Mg", 0.0354, 0.0632, 0.9511], ["Mg", 0.4885, 0.1487, 0.6675], ["O", 0.2715, 0.0159, 0.5489], ["Al", 0.3685, 0.9788, 0.8284], ["O", 0.5565, 0.8864, 0.5583], ["O", 0.6036, 0.4201, 0.9495], ["O", 0.2756, 0.5516, 0.5497], ["O", 0.0277, 0.9022, 0.7397], ["O", 0.1466, 0.1459, 0.7453], ["O", 0.2564, 0.4488, 0.9589], ["O", 0.2997, 0.124, 0.8335], ["O", 0.837, 0.6459, 0.6431], ["Al", 0.2542, 0.6139, 0.6009], ["O", 0.9861, 0.3853, 0.7997], ["O", 0.6284, 0.1828, 0.7858], ["O", 0.1056, 0.327, 0.6769], ["Mg", 0.8714, 0.4979, 0.8989], ["O", 0.3997, 0.9729, 0.8912], ["Mg", 0.1289, 0.5057, 0.6881], ["Mg", 0.6131, 0.3685, 0.8878], ["Mg", 0.0466, 0.8533, 0.8926], ["O", 0.4339, 0.2357, 0.9551], ["O", 0.7718, 0.5436, 0.7219], ["Mg", 0.8149, 0.815, 0.6343], ["Mg", 0.8256, 0.2229, 0.931], ["O", 0.3397, 0.2473, 0.6644], ["O", 0.5027, 0.9648, 0.4838], ["O", 0.8079, 0.9693, 0.52], ["Al", 0.0333, 0.0089, 0.6297], ["O", 0.9123, 0.8598, 0.4565], ["Mg", 0.5024, 0.0905, 0.7585], ["Mg", 0.3164, 0.1135, 0.5975], ["O", 0.8382, 0.7821, 0.573], ["O", 0.6384, 0.1338, 0.4627], ["O", 0.4125, 0.8918, 0.6361], ["Mg", 0.3929, 0.9105, 0.525], ["Mg", 0.4874, 0.5347, 0.584], ["Al", 0.8803, 0.8274, 0.5198], ["O", 0.828, 0.351, 0.9768], ["Mg", 0.6574, 0.4533, 0.5268], ["Mg", 0.561, 0.362, 0.7712], ["O", 0.52, 0.0145, 0.7057], ["O", 0.2109, 0.6088, 0.8212], ["O", 0.4923, 0.0982, 0.6053], ["Mg", 0.6709, 0.7456, 0.5508], ["O", 0.5433, 0.1971, 0.8719], ["Mg", 0.1436, 0.6313, 0.5147], ["Mg", 0.1405, 0.917, 0.5275], ["O", 0.751, 0.1727, 0.58], ["Mg", 0.2617, 0.9245, 0.9248], ["O", 0.1909, 0.0272, 0.9736], ["O", 0.0266, 0.4971, 0.4925], ["Al", 0.725, 0.5563, 0.824], ["Mg", 0.5071, 0.0989, 0.9224], ["Mg", 0.8963, 0.0821, 0.5512], ["Mg", 0.1489, 0.9737, 0.7752], ["Al", 0.8612, 0.6457, 0.6964], ["Mg", 0.9425, 0.2839, 0.6702], ["Al", 0.6221, 0.1079, 0.8346], ["O", 0.1285, 0.6196, 0.9889], ["Mg", 0.0779, 0.788, 0.6976], ["O", 0.0546, 0.074, 0.8219], ["O", 0.8046, 0.7936, 0.7075], ["O", 0.1965, 0.7664, 0.6015], ["Mg", 0.821, 0.7745, 0.8281], ["Mg", 0.125, 0.3571, 0.9239], ["Mg", 0.5744, 0.798, 0.8213], ["O", 0.6724, 0.7977, 0.8757], ["Mg", 0.6457, 0.8894, 0.6988], ["O", 0.7585, 0.0721, 0.8586], ["Mg", 0.2916, 0.17, 0.7731], ["O", 0.3571, 0.8765, 0.9821], ["Mg", 0.0228, 0.2198, 0.7779], ["O", 0.5111, 0.3726, 0.5608], ["O", 0.7961, 0.3374, 0.8864], ["O", 0.2701, 0.8115, 0.4936], ["Mg", 0.8624, 0.4353, 0.7559], ["O", 0.0143, 0.6257, 0.709], ["O", 0.4291, 0.4145, 0.883], ["O", 0.0593, 0.0409, 0.4911], ["O", 0.2196, 0.2702, 0.4938], ["O", 0.8367, 0.0382, 0.9485], ["O", 0.1895, 0.2543, 0.8831], ["O", 0.2439, 0.8781, 0.8238], ["O", 0.5224, 0.7184, 0.9474], ["O", 0.5309, 0.9779, 0.8191], ["O", 0.6432, 0.5895, 0.5724], ["Mg", 0.7942, 0.5398, 0.6002], ["O", 0.4745, 0.5152, 0.7903], ["Al", 0.1563, 0.1148, 0.8616], ["O", 0.0049, 0.7765, 0.9476], ["O", 0.938, 0.1248, 0.6442], ["O", 0.1191, 0.0085, 0.8999], ["Al", 0.2606, 0.8704, 0.638], ["Mg", 0.9245, 0.3718, 0.511], ["O", 0.8719, 0.598, 0.8433], ["Al", 0.2696, 0.7381, 0.8469], ["O", 0.43, 0.7303, 0.852], ["O", 0.245, 0.2624, 0.5772], ["Mg", 0.6586, 0.6524, 0.9151], ["Mg", 0.8355, 0.3047, 0.8279], ["O", 0.0335, 0.7719, 0.5277], ["O", 0.7784, 0.5636, 0.9474], ["Mg", 0.644, 0.0087, 0.5189], ["Al", 0.8891, 0.0242, 0.8249], ["O", 0.421, 0.258, 0.7533], ["O", 0.3935, 0.6087, 0.6264], ["O", 0.5608, 0.4384, 0.7127], ["O", 0.7583, 0.7405, 0.4952], ["O", 0.2002, 0.7604, 0.8969], ["Mg", 0.3641, 0.2609, 0.8682], ["O", 0.3905, 0.3903, 0.4646]]}, "structure_after_r2scan": {"lattice_angstrom": [[11.229, 0.0, 0.0], [0.0, 11.229, 0.0], [0.0, 0.0, 31.795]], "sites_fractional": [["Ge", 0.9917, 0.9858, 0.4423], ["Ge", 0.2676, 0.2848, 0.4425], ["Ge", 0.0288, 0.5214, 0.438], ["Ge", 0.2402, 0.7535, 0.4397], ["Ge", 0.523, 0.0242, 0.4342], ["Ge", 0.722, 0.2403, 0.4387], ["Ge", 0.4914, 0.4851, 0.4416], ["Ge", 0.7721, 0.7698, 0.4391], ["Ge", 0.367, 0.1313, 0.3984], ["Ge", 0.3812, 0.631, 0.3995], ["Ge", 0.8733, 0.1266, 0.4003], ["Ge", 0.8712, 0.6192, 0.3973], ["Si", 0.1342, 0.3833, 0.3946], ["Si", 0.1263, 0.8839, 0.3954], ["Si", 0.6171, 0.3742, 0.3939], ["Si", 0.6365, 0.8842, 0.3945], ["Si", 0.2505, 0.002, 0.3531], ["Si", 0.256, 0.5074, 0.353], ["Si", 0.7572, 0.005, 0.3523], ["Si", 0.7469, 0.4959, 0.3533], ["Ge", 0.0033, 0.2519, 0.3549], ["Ge", 0.0008, 0.7509, 0.3538], ["Ge", 0.4962, 0.2492, 0.3518], ["Ge", 0.5064, 0.7543, 0.354], ["Ge", 0.1264, 0.1236, 0.309], ["Ge", 0.3736, 0.3764, 0.309], ["Ge", 0.1264, 0.6236, 0.309], ["Ge", 0.3736, 0.8764, 0.309], ["Ge", 0.6264, 0.1236, 0.309], ["Ge", 0.8736, 0.3764, 0.309], ["Ge", 0.6264, 0.6236, 0.309], ["Ge", 0.8736, 0.8764, 0.309], ["Ge", 0.0014, 0.9986, 0.2639], ["Ge", 0.2486, 0.2514, 0.2639], ["Ge", 0.0014, 0.4986, 0.2639], ["Ge", 0.2486, 0.7514, 0.2639], ["Ge", 0.5014, 0.9986, 0.2639], ["Ge", 0.7486, 0.2514, 0.2639], ["Ge", 0.5014, 0.4986, 0.2639], ["Ge", 0.7486, 0.7514, 0.2639], ["Ge", 0.3736, 0.1236, 0.2198], ["Ge", 0.3736, 0.6236, 0.2198], ["Ge", 0.8736, 0.1236, 0.2198], ["Ge", 0.8736, 0.6236, 0.2198], ["Si", 0.1264, 0.3764, 0.2197], ["Si", 0.1264, 0.8764, 0.2197], ["Si", 0.6264, 0.3764, 0.2197], ["Si", 0.6264, 0.8764, 0.2197], ["Si", 0.2486, 0.9986, 0.1766], ["Si", 0.2486, 0.4986, 0.1766], ["Si", 0.7486, 0.9986, 0.1766], ["Si", 0.7486, 0.4986, 0.1766], ["Ge", 0.0014, 0.2514, 0.1766], ["Ge", 0.0014, 0.7514, 0.1766], ["Ge", 0.5014, 0.2514, 0.1766], ["Ge", 0.5014, 0.7514, 0.1766], ["Ge", 0.1264, 0.1236, 0.1324], ["Ge", 0.3736, 0.3764, 0.1324], ["Ge", 0.1264, 0.6236, 0.1324], ["Ge", 0.3736, 0.8764, 0.1324], ["Ge", 0.6264, 0.1236, 0.1324], ["Ge", 0.8736, 0.3764, 0.1324], ["Ge", 0.6264, 0.6236, 0.1324], ["Ge", 0.8736, 0.8764, 0.1324], ["Ge", 0.9981, 0.0027, 0.0878], ["Ge", 0.2459, 0.2495, 0.0864], ["Ge", 0.9896, 0.5095, 0.0881], ["Ge", 0.2512, 0.743, 0.0892], ["Ge", 0.5076, 0.9937, 0.0878], ["Ge", 0.7474, 0.2521, 0.0866], ["Ge", 0.4991, 0.4992, 0.0866], ["Ge", 0.7504, 0.7523, 0.0833], ["Ge", 0.3721, 0.1089, 0.0462], ["Ge", 0.364, 0.6121, 0.041], ["Ge", 0.8487, 0.1014, 0.0418], ["Ge", 0.848, 0.6044, 0.0371], ["Si", 0.1066, 0.3758, 0.0465], ["Si", 0.1204, 0.8639, 0.0496], ["Si", 0.621, 0.3782, 0.0419], ["Si", 0.6266, 0.8818, 0.0359], ["Si", 0.2596, 0.9634, 0.0099], ["Si", 0.2094, 0.5047, 0.0032], ["Si", 0.6918, 0.0086, 0.976], ["Si", 0.7075, 0.4468, 0.9778], ["Ge", 0.9477, 0.2701, 0.0064], ["Ge", 0.0034, 0.7312, 0.0039], ["Ge", 0.511, 0.221, 0.0028], ["Ge", 0.4704, 0.7628, 0.9988], ["O", 0.1456, 0.501, 0.6278], ["Mg", 0.1716, 0.1538, 0.686], ["O", 0.1411, 0.6308, 0.4512], ["O", 0.2727, 0.5052, 0.7151], ["Mg", 0.1963, 0.3344, 0.6264], ["Mg", 0.3728, 0.8742, 0.7182], ["O", 0.7067, 0.4012, 0.7984], ["O", 0.0124, 0.9686, 0.5744], ["O", 0.3177, 0.9877, 0.7658], ["O", 0.0276, 0.4868, 0.8992], ["Mg", 0.3613, 0.6413, 0.6842], ["O", 0.1745, 0.0048, 0.6426], ["O", 0.9582, 0.2313, 0.5518], ["Mg", 0.1324, 0.156, 0.5334], ["Mg", 0.4917, 0.8275, 0.9023], ["O", 0.839, 0.2789, 0.7225], ["O", 0.8049, 0.8963, 0.7882], ["O", 0.9724, 0.8476, 0.6462], ["O", 0.6148, 0.5223, 0.8695], ["Mg", 0.5771, 0.2271, 0.5948], ["O", 0.6024, 0.957, 0.9373], ["Al", 0.5222, 0.9293, 0.6067], ["O", 0.2378, 0.7855, 0.688], ["O", 0.6436, 0.1489, 0.9772], ["Mg", 0.0297, 0.5048, 0.8343], ["Al", 0.8495, 0.8937, 0.7349], ["O", 0.9937, 0.2248, 0.9526], ["O", 0.5628, 0.5365, 0.4855], ["O", 0.4866, 0.7308, 0.7189], ["Mg", 0.3183, 0.3553, 0.5344], ["Mg", 0.7444, 0.9232, 0.8965], ["Mg", 0.742, 0.078, 0.6493], ["O", 0.6564, 0.9136, 0.6366], ["Mg", 0.4074, 0.3936, 0.9428], ["Mg", 0.9982, 0.7736, 0.589], ["O", 0.8844, 0.8755, 0.863], ["Mg", 0.4467, 0.5363, 0.8498], ["O", 0.7611, 0.0066, 0.7106], ["O", 0.7645, 0.3247, 0.4816], ["Mg", 0.2929, 0.5332, 0.7743], ["O", 0.8172, 0.3584, 0.6341], ["Mg", 0.5826, 0.5825, 0.741], ["O", 0.8001, 0.4117, 0.5551], ["Mg", 0.095, 0.6257, 0.9277], ["Mg", 0.6897, 0.3632, 0.6843], ["Mg", 0.7444, 0.1439, 0.7465], ["Mg", 0.3767, 0.3563, 0.7063], ["O", 0.6616, 0.6643, 0.7953], ["Al", 0.835, 0.2833, 0.5848], ["O", 0.6229, 0.2121, 0.6592], ["O", 0.8512, 0.1449, 0.7944], ["Mg", 0.0195, 0.0505, 0.9528], ["Mg", 0.472, 0.1291, 0.6659], ["O", 0.2584, 0.0023, 0.5468], ["Al", 0.3434, 0.9622, 0.827], ["O", 0.5444, 0.8726, 0.5553], ["O", 0.5886, 0.4066, 0.9497], ["O", 0.265, 0.5371, 0.5493], ["O", 0.005, 0.8817, 0.7383], ["O", 0.1169, 0.1303, 0.744], ["O", 0.2425, 0.4389, 0.9585], ["O", 0.2735, 0.1056, 0.8337], ["O", 0.8272, 0.6326, 0.6404], ["Al", 0.238, 0.5965, 0.6006], ["O", 0.9645, 0.3746, 0.7982], ["O", 0.6044, 0.1663, 0.7838], ["O", 0.0899, 0.309, 0.6767], ["Mg", 0.8519, 0.4811, 0.8995], ["O", 0.3774, 0.9562, 0.8899], ["Mg", 0.1094, 0.4884, 0.6871], ["Mg", 0.5939, 0.3499, 0.8878], ["Mg", 0.0248, 0.8436, 0.8922], ["O", 0.4256, 0.2214, 0.9545], ["O", 0.7499, 0.5234, 0.7179], ["Mg", 0.7956, 0.8008, 0.633], ["Mg", 0.8064, 0.2113, 0.9342], ["O", 0.3235, 0.2282, 0.6651], ["O", 0.4893, 0.9526, 0.4811], ["O", 0.7976, 0.9624, 0.5168], ["Al", 0.0169, 0.9917, 0.6288], ["O", 0.9069, 0.8509, 0.4554], ["Mg", 0.4722, 0.08, 0.7574], ["Mg", 0.3021, 0.0955, 0.5958], ["O", 0.8198, 0.7751, 0.5712], ["O", 0.626, 0.1251, 0.4614], ["O", 0.3938, 0.8749, 0.6303], ["Mg", 0.3801, 0.8976, 0.5229], ["Mg", 0.4687, 0.5229, 0.5814], ["Al", 0.8673, 0.8191, 0.5185], ["O", 0.8189, 0.346, 0.9772], ["Mg", 0.6439, 0.4365, 0.5264], ["Mg", 0.5367, 0.3447, 0.7729], ["O", 0.4947, 0.9969, 0.7056], ["O", 0.1912, 0.5899, 0.8215], ["O", 0.4783, 0.0832, 0.604], ["Mg", 0.6569, 0.7294, 0.5478], ["O", 0.5195, 0.1804, 0.8695], ["Mg", 0.1331, 0.6207, 0.514], ["Mg", 0.1261, 0.9032, 0.5273], ["O", 0.7382, 0.1582, 0.5809], ["Mg", 0.2406, 0.9113, 0.9246], ["O", 0.1806, 0.0206, 0.973], ["O", 0.0141, 0.4856, 0.4915], ["Al", 0.704, 0.5386, 0.8248], ["Mg", 0.4815, 0.0823, 0.9198], ["Mg", 0.8832, 0.0701, 0.5509], ["Mg", 0.1193, 0.9581, 0.775], ["Al", 0.8415, 0.6286, 0.6941], ["Mg", 0.9269, 0.2664, 0.6694], ["Al", 0.5985, 0.0899, 0.8326], ["O", 0.1203, 0.6138, 0.9885], ["Mg", 0.0591, 0.7703, 0.6963], ["O", 0.0309, 0.0432, 0.8232], ["O", 0.7816, 0.7748, 0.7058], ["O", 0.1777, 0.7476, 0.6011], ["Mg", 0.7981, 0.7578, 0.8279], ["Mg", 0.1078, 0.3449, 0.9237], ["Mg", 0.5511, 0.7802, 0.8199], ["O", 0.6491, 0.7835, 0.8748], ["Mg", 0.6226, 0.8746, 0.698], ["O", 0.7345, 0.0534, 0.856], ["Mg", 0.2578, 0.1565, 0.7742], ["O", 0.3483, 0.8709, 0.9818], ["Mg", 0.9824, 0.2207, 0.7645], ["O", 0.4976, 0.3574, 0.5608], ["O", 0.778, 0.3195, 0.8868], ["O", 0.2572, 0.7965, 0.4932], ["Mg", 0.8406, 0.4268, 0.756], ["O", 0.9934, 0.6078, 0.7082], ["O", 0.4094, 0.3963, 0.8826], ["O", 0.05, 0.0309, 0.4908], ["O", 0.2114, 0.2585, 0.4923], ["O", 0.8194, 0.0233, 0.9479], ["O", 0.164, 0.2429, 0.8807], ["O", 0.2249, 0.8568, 0.8214], ["O", 0.5073, 0.7087, 0.9477], ["O", 0.5053, 0.961, 0.8173], ["O", 0.6272, 0.5761, 0.5721], ["Mg", 0.7741, 0.5222, 0.6009], ["O", 0.4544, 0.5001, 0.7907], ["Al", 0.1296, 0.1004, 0.8609], ["O", 0.9923, 0.7715, 0.9493], ["O", 0.9223, 0.1073, 0.644], ["O", 0.0978, 0.9969, 0.901], ["Al", 0.2441, 0.8531, 0.6366], ["Mg", 0.9111, 0.362, 0.5116], ["O", 0.8501, 0.581, 0.8438], ["Al", 0.2487, 0.7209, 0.8465], ["O", 0.4087, 0.7121, 0.8526], ["O", 0.2326, 0.2462, 0.5765], ["Mg", 0.6392, 0.6389, 0.9146], ["Mg", 0.8198, 0.2874, 0.8279], ["O", 0.0185, 0.7587, 0.5268], ["O", 0.7605, 0.5537, 0.9471], ["Mg", 0.6322, 0.993, 0.5157], ["Al", 0.868, 0.0058, 0.8238], ["O", 0.389, 0.2478, 0.7574], ["O", 0.3767, 0.5901, 0.6264], ["O", 0.5408, 0.4152, 0.7142], ["O", 0.7463, 0.7337, 0.4926], ["O", 0.1783, 0.7477, 0.8959], ["Mg", 0.3405, 0.2464, 0.8658], ["O", 0.3817, 0.3825, 0.4635]]}, "definitions": "The barrier for holes is the channel's valence edge less the insulator's, and that for electrons is the insulator's conduction edge less the channel's. By our own rule, the glass's valence edge passes over one filled level for every 20 anions, which in oxides usually puts it 0.2 to 0.7 eV under the highest, and with nitrogen can put it further. Its conduction edge passes over up to as many empty levels that are spread over fewer than ten atoms.", "run_times": ["r²SCAN and HSE06 on the channel's crystal in our DFT code (8 atoms): 227 s on 16 vCPUs (AMD EPYC).", "melt, quench and vibrations of the glass with PET-MAD, 6 runs (126 atoms): 2,616 to 4,400 s each on 4 vCPUs (AMD EPYC).", "r²SCAN relaxation of the glass in our DFT code, 6 runs (126 atoms): 61 to 354 s each on 16 vCPUs (AMD EPYC, Intel Xeon).", "levels of the glass in our DFT code, once with HSE06 and twice with dielectric-dependent PBE0, 6 runs (126 atoms): 252 to 393 s each on 16 vCPUs (AMD EPYC, Intel Xeon).", "melt and quench of the insulator on the channel with PET-MAD, 10 runs (251 atoms): 642 to 1,968 s each on 16 vCPUs (AMD EPYC, Intel Xeon).", "r²SCAN relaxation of the stack in our DFT code, 10 runs (251 atoms): 176 to 563 s each on 16 vCPUs (AMD EPYC, Intel Xeon)."]}